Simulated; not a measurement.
{"formula": "HgZnS2", "space_group": "Cm", "property": "electronic permittivity and Born charges", "method": {"name": "HSE06 perturbation theory, with the ions held, on the structure from r²SCAN", "program": "dft", "known_error": "In our tests of HSE06 on 19 crystals without moments, the electronic permittivity was typically 2% from the measured one, and at worst 35% too low."}, "notes": ["Those differ slightly, which adds to the error of any difference between the runs, and can by itself fail a check.", "The indices and the reflectance, at normal incidence, hold well below the gap and above the vibrations, and the polarisability is by Clausius and Mossotti's relation. A single permittivity is a mean over directions, and the single index and the reflectance follow from the mean electronic permittivity. The principal indices are listed lowest first, and the birefringence is their spread.", "Tensors have x along a and y in the plane of a and b, and a Born tensor is that of the atom at its site's listed position, with a row for each direction of the field. An element's sites are numbered in the structure's order.", "The structure's stability wasn't tested in HSE06.", "The values leave out spin–orbit coupling."], "caution": "Some of these results are doubtful; see the notes after them.", "structure": {"cell": {"a": 13.21, "b": 3.96, "c": 6.98, "beta": 99.4}, "sites": [["Hg", "2a", 0, 0, 0], ["Hg", "2a", 0.2428, 0, 0.7271], ["Zn", "2a", 0.4916, 0, 0.4785], ["Zn", "2a", 0.7483, 0, 0.2392], ["S", "2a", 0.1968, 0, 0.0686], ["S", "2a", 0.4386, 0, 0.7799], ["S", "2a", 0.6703, 0, 0.5165], ["S", "2a", 0.9279, 0, 0.317]], "relaxed_in": "r²SCAN", "starting_structure": "a calculated one from the Alexandria database"}, "values": {"electronic_permittivity": 6.35, "refractive_index": 2.52, "principal_refractive_indices": [2.506, 2.507, 2.544], "birefringence": 0.038, "reflectance_below_the_gap": 0.186, "electronic_polarisability_Å3_per_formula_unit": 13.8, "electronic_permittivity_tensor": [[6.29, 0, -0.04], [0, 6.29, 0], [-0.04, 0, 6.46]], "born_charges_e": [{"site": "Hg1", "mean": 2.58, "tensor": [[2.59, 0, 0.18], [0, 2.58, 0], [-0.15, 0, 2.56]]}, {"site": "Hg2", "mean": 2.59, "tensor": [[2.59, 0, -0.21], [0, 2.6, 0], [0.17, 0, 2.58]]}, {"site": "Zn1", "mean": 2.13, "tensor": [[2.13, 0, -0.23], [0, 2.05, 0], [0.11, 0, 2.2]]}, {"site": "Zn2", "mean": 2.12, "tensor": [[2.1, 0, 0.21], [0, 2.13, 0], [-0.2, 0, 2.12]]}, {"site": "S1", "mean": -2.31, "tensor": [[-2.34, 0, 0.03], [0, -2.24, 0], [-0.02, 0, -2.35]]}, {"site": "S2", "mean": -2.42, "tensor": [[-2.35, 0, -0.02], [0, -2.41, 0], [0.06, 0, -2.5]]}, {"site": "S3", "mean": -2.39, "tensor": [[-2.38, 0, 0.05], [0, -2.45, 0], [0.02, 0, -2.35]]}, {"site": "S4", "mean": -2.28, "tensor": [[-2.34, 0, -0.01], [0, -2.26, 0], [0, 0, -2.26]]}]}, "ground_state": {"method": "r²SCAN", "program": "dft", "energy_above_hull_meV_per_atom": 29, "magnetic_order": "none"}, "notes_on_the_results": {"notes": ["The field's k-mesh was a little too coarse. So HSE06's response is corrected by two thirds of the change that r²SCAN shows from that mesh to a converged one, since HSE06's electronic permittivity changed by about that share in our tests. Uncorrected, the mean electronic permittivity is 6.29.", "Where the gap without exact exchange is narrow or closed, as it is here, HSE06's electronic permittivity can be far off.", "The remaining notes are on the crystal's structure and ground state.", "Without spin–orbit coupling, a narrow gap in r²SCAN of a compound of Sb, Te, Hg or Tl can be too wide as well as too narrow."]}, "run_times": {"this_property": ["HSE06 single point (8 atoms, 48 k-points): 20 s on 16 vCPUs (AMD EPYC).", "HSE06 DFPT permittivity and Born charges with their ground state (8 atoms, 48 k-points): 9.8 min on 16 vCPUs (AMD EPYC).", "HSE06 DFPT permittivity and Born charges with their ground state (8 atoms, 225 k-points): 37 min on 32 vCPUs (AMD EPYC).", "r²SCAN DFPT permittivity and Born charges with their ground state, 2 runs (8 atoms): 46 s (48 k-points) and 2.5 min (225 k-points) on 16 vCPUs (AMD EPYC).", "r²SCAN DFPT permittivity and Born charges with their ground state (8 atoms, 128 k-points, further k-points of its own for the field's response): 41 s on 16 vCPUs (AMD EPYC).", "Together these used 23 vCPU-hours."]}}